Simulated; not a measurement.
{"formula": "Pd9In2Sb", "space_group": "P4/mmm", "property": "relaxed structure and formation energy", "method": {"name": "r²SCAN", "program": "dft", "known_error": "On alloys and other crystals with few anions or none in our tests, it missed measured formation enthalpies by 0.05 eV per atom and volumes by 1.5% on average. Its competing phases and elements may have used any of our builds. Put on one zero, their energies agreed within 0.13 meV per atom in nine of ten, but about one magnetic run in fifty ended in another state."}, "notes": ["A learned potential took the relaxation's first steps, and DFT finished it. No distortion of lower symmetry was looked for, except any that an order of spins or orbitals brings, so the crystal may be unstable against one.", "The values with spin–orbit coupling rest on a further run, with no atom moved. All the others leave it out.", "The hull is built from a list of measured and predicted phases of these elements, in the same method. Most of those were relaxed by a learned potential and then loosely by DFT, which in a few left the potential's cell as it was.", "In our tests the cohesive energies of 22 transition metals missed by 0.4 eV per atom on average, and a compound carries its elements' errors in proportion.", "The states at the Fermi level are averaged over about 0.1 eV.", "A label such as Pd1 counts that element's sites, in the structure's order.", "The formation energy is relative to fcc Pd (ferromagnetic in r²SCAN, unlike the real metal; the moments lower that metal by about 10 meV per Pd atom), tetragonal In and rhombohedral Sb.", "Our list of phases has no other structure of this formula, so none was compared."], "structure": {"cell": {"a": 3.994, "c": 12.069}, "sites": [["Pd", "1a", 0, 0, 0], ["Pd", "2e", 0, 0.5, 0.5], ["Pd", "2g", 0, 0, 0.3312], ["Pd", "4i", 0, 0.5, 0.1653], ["In", "2h", 0.5, 0.5, 0.3357], ["Sb", "1c", 0.5, 0.5, 0]], "relaxed_in": "r²SCAN", "before_relaxation": {"source": "a calculated one from the Alexandria database", "space_group": "P4/mmm", "cell": {"a": 4.038, "c": 12.153}, "sites": [["Pd", "1a", 0, 0, 0], ["Pd", "2e", 0, 0.5, 0.5], ["Pd", "2g", 0, 0, 0.3311], ["Pd", "4i", 0, 0.5, 0.165], ["In", "2h", 0.5, 0.5, 0.3362], ["Sb", "1c", 0.5, 0.5, 0]]}}, "values": {"formation_energy_eV_per_atom": -0.462, "energy_above_hull_meV_per_atom": 15, "cohesive_energy_eV_per_atom": 4.15, "band_gap_eV": 0.0, "states_at_fermi_level_per_eV_per_atom": 0.53, "unenhanced_sommerfeld_coefficient_mJ_per_K2_per_mol_of_atoms": 1.25, "density_g_per_cm3": 11.29, "volume_Å3_per_atom": 16.05, "magnetic_order": "none", "formation_energy_with_spin_orbit_eV_per_atom": -0.458, "band_gap_with_spin_orbit_eV": 0.0, "states_at_fermi_level_with_spin_orbit_per_eV_per_atom": 0.53, "dimensions_of_bonding": 3, "is_polar": false, "nearest_neighbours_Å": {"Pd–In": 2.81, "Pd–Pd": 2.82, "Pd–Sb": 2.82}, "neighbours": {"Pd1": "8 Pd at 2.82 Å and 4 Sb at 2.82 Å [cuboctahedron]", "Pd2": "4 In at 2.81 Å and 8 Pd (4 at 2.82 and 4 at 2.85 Å) [cuboctahedron]", "Pd3": "4 In at 2.82 Å and 8 Pd (4 at 2.83 and 4 at 2.85 Å) [cuboctahedron]", "Pd4": "8 Pd (6 at 2.82 and 2 at 2.83 Å), 2 Sb at 2.82 Å and 2 In at 2.87 Å [cuboctahedron]", "In": "12 Pd (4 at 2.81, 4 at 2.82 and 4 at 2.87 Å) [cuboctahedron]", "Sb": "12 Pd at 2.82 Å [cuboctahedron]"}, "shortest_distances_of_other_pairs_Å": {"In–In": 3.97, "Sb–Sb": 3.99}, "lowest_mixture_of_other_formulas": [{"formula": "Pd3In", "space_group": "I4/mmm", "share_of_atoms": 0.667, "formation_energy_eV_per_atom": -0.503, "structure_is_from": "the Materials Project"}, {"formula": "Pd20Sb7", "space_group": "R-3", "share_of_atoms": 0.3, "formation_energy_eV_per_atom": -0.439, "structure_is_from": "the Materials Project"}, {"formula": "Pd5Sb", "space_group": "C2/m", "share_of_atoms": 0.033, "formation_energy_eV_per_atom": -0.315, "structure_is_by_analogy": true}], "energy_above_that_mixture_meV_per_atom": 15}, "notes_on_the_results": {"notes": ["The relaxed crystal is itself among the listed phases, one from Alexandria.", "No lower state came from starting with parallel spins."]}, "run_times": {"relaxation_and_ground_state": ["The learned potential PET-MAD, first guess at the structure, which DFT may not use (12 atoms): 16 s on 4 vCPUs (AMD EPYC).", "r²SCAN single point, 5 runs (12 atoms): from 11 s (50 k-points, spin-polarised) to 24 s (243 k-points, spin-polarised, light settings) on 4 vCPUs (AMD EPYC), summing to 92 s.", "r²SCAN relaxation (12 atoms, 243 k-points, 5 steps): 9 s on 16 vCPUs (AMD EPYC).", "r²SCAN single point with band energies (12 atoms, 256 k-points, bands at 126 k-points): 13 s on 16 vCPUs (AMD EPYC).", "r²SCAN single point with density of states (12 atoms, 150 k-points, 1,200-point k-mesh for the density of states): 11 s on 16 vCPUs (AMD EPYC).", "r²SCAN+SOC single point with density of states (12 atoms, 150 k-points, 1,200-point k-mesh for the density of states): 32 s on 16 vCPUs (AMD EPYC).", "Together these used 25 vCPU-minutes."]}}